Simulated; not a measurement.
{"formula": "PtRhS4", "space_group": "C2/m", "property": "orbital make-up of the electronic states", "method": {"name": "r²SCAN+rVV10, with Löwdin's projections of the states", "program": "our DFT code", "known_error": "In our tests on 61 crystals, our DFT code and VASP agreed within 0.05 eV on a centre and 1 point on a share nine times in ten, but another choice of orbitals often changes a share by 10 to 60% of itself, and typically moves a centre by 0.1 eV, or by 0.3 for an early metal's d and 0.7 for a metal's p."}, "notes": ["Our DFT code projects the states on free atoms' orbitals, made orthogonal by Löwdin's method, and our own script averages over energy, so counts and shares are approximate.", "A shell's centre is the mean energy of the middle 80% of its filled states, over all its element's atoms, and its marks are the means around their 10% and 90% points. Its count includes its share of the bonds, so a formally empty shell has one too.", "Energies are from the Fermi level, and states are counted down to −12 eV, or −17 for S 3p. A shell may have gaps between its marks, so its centre is a mean and needn't be a level. Weight in a distant band can pull a mark far out, and the centre too.", "Densities of states are of both spins, and are converged to about 5%, except beside narrow peaks and in dips. Those at the Fermi level are averaged over about 0.1 eV, so beside a steep edge they take in its tail.", "The rest of the states lies in shells that aren't named, such as most elements' outer s, or in no orbital, as between the atoms. Most metals' empty p shells aren't projected on, so their neighbours' counts and shares take in part of that weight.", "These states are calculated without spin–orbit coupling, which would split Pt 5d."], "values": {"filled_shells": {"Pt 5d": {"electrons_per_atom": 8.2, "centre_eV": -4.22, "lower_mark_eV": -6.4, "upper_mark_eV": -1.7}, "Rh 4d": {"electrons_per_atom": 7.8, "centre_eV": -2.72, "lower_mark_eV": -5.6, "upper_mark_eV": -0.8}, "S 3p": {"electrons_per_atom": 4.3, "centre_eV": -3.63, "lower_mark_eV": -6.4, "upper_mark_eV": -0.8}}, "states_at_the_fermi_level_per_eV_per_atom": 0.27, "mean_states_per_eV_per_atom_in_ranges_from_the_fermi_level": {"−1.5 to 0 eV": 0.78, "−0.3 to 0 eV": 0.32, "0 to 0.3 eV": 0.28, "0 to 1.5 eV": 0.16}, "shares_at_the_fermi_level_percent": {"S 3p": 65, "Rh 4d": 23, "Pt 5d": 7, "the rest": 5}, "states_at_the_fermi_level_per_eV_per_atom_of_its_element": {"Pt 5d": 0.11, "Rh 4d": 0.37, "S 3p": 0.26}}, "structure": {"cell": {"a": 11.336, "b": 3.529, "c": 6.136, "beta": 122.66}, "sites": [["Pt", "2a", 0, 0, 0], ["Rh", "2d", 0, 0.5, 0.5], ["S", "4i", 0.1267, 0, 0.4617], ["S", "4i", 0.3734, 0, 0.0436]], "relaxed_in": "r²SCAN+rVV10", "starting_structure": "a calculated one from the Alexandria database"}, "ground_state": {"method": "r²SCAN+rVV10", "program": "our DFT code", "energy_above_hull_meV_per_atom": 59, "magnetic_order": "none"}, "notes_on_the_results": {"notes": ["Within 1.5 eV of the Fermi level the density of states, per eV and atom and averaged over about 0.1 eV, is highest (1.12) at −1.45 eV. It stays above half of that from −2.98 to −0.48 eV, which reaches beyond those 1.5 eV. Unaveraged, it is under 0.002, as in a gap or a very light band, from about +0.78 to +1.18 eV."]}, "run_times": {"this_property": ["Our DFT code, r²SCAN+rVV10 single point with density of states (6 atoms, 12×12×12 k-mesh, 21×21×21 k-mesh for the density of states): 42 s on 16 vCPUs (AMD EPYC)."]}}